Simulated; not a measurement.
{"formula": "AuInS", "space_group": "P2_1/c", "property": "dielectric response", "method": {"name": "r²SCAN perturbation theory, at 0 K", "program": "dft", "known_error": "In our tests against measurements, in r²SCAN, electronic permittivities over 5, in transition metals' compounds, were typically 16% too high (12 crystals), and static ones under 20 in those compounds were 13% off (10, mostly measured at room temperature)."}, "notes": ["In our tests on crystals that have gaps under 1.5 eV and no Pb or Bi, the electronic permittivity was up to 40% off.", "The indices and the reflectance, at normal incidence, hold well below the gap and above the vibrations, and the polarisability is by Clausius and Mossotti's relation. A single permittivity is a mean over directions, and the single index and the reflectance follow from the mean electronic permittivity. The principal indices are listed lowest first, and the birefringence is their spread.", "Tensors have x along a and y in the plane of a and b, and a Born tensor is that of the atom at its site's listed position, with a row for each direction of the field.", "The listed frequencies are harmonic, at Γ and transverse, with each degenerate set given once. Stability away from Γ wasn't calculated.", "The values leave out spin–orbit coupling.", "The remaining notes are on the crystal's structure and ground state.", "The gap in r²SCAN is typically 20 to 30% too narrow, by our tests."], "caution": "Some of these results are doubtful; see the notes after them.", "values": {"static_permittivity": 18.6, "electronic_permittivity": 12.4, "ionic_permittivity": 6.15, "refractive_index": 3.52, "principal_refractive_indices": [2.756, 3.758, 3.942], "birefringence": 1.186, "reflectance_below_the_gap": 0.311, "electronic_polarisability_Å3_per_formula_unit": 13.1, "static_permittivity_tensor": [[18.1, 0, 0.4], [0, 25.4, 0], [0.4, 0, 12.2]], "electronic_permittivity_tensor": [[14.1, 0, 0.5], [0, 15.5, 0], [0.5, 0, 7.63]], "born_charges_e": [{"site": "Au", "mean": -0.21, "tensor": [[0.01, 0.04, 0.19], [-0.34, -0.03, -0.65], [0.14, -0.27, -0.6]]}, {"site": "In", "mean": 2.93, "tensor": [[2.94, -0.26, 0.07], [0.06, 3.32, 0.15], [-0.02, 0.22, 2.52]]}, {"site": "S", "mean": -2.72, "tensor": [[-2.95, 0.3, -0.27], [1.2, -3.3, 0.28], [-0.12, 0.21, -1.92]]}], "infrared_active_frequencies_cm-1": [51, 73, 77, 88, 94, 148, 155, 172, 202, 219, 238, 261, 272, 288, 302], "permittivity_that_each_adds": [0.56, 0.48, 0.11, 0.41, 0.01, 0.42, 0.07, 1.03, 0.23, 0.65, 0.59, 0.56, 0.97, 0.02, 0.05], "other_optical_frequencies_cm-1": [29, 35, 58, 59, 72, 76, 77, 88, 149, 151, 174, 200, 216, 255, 270, 273, 280, 291], "highest_polar_longitudinal_frequency_cm-1": 306}, "structure": {"cell": {"a": 6.608, "b": 6.419, "c": 7.206, "beta": 114.58}, "sites": [["Au", "4e", 0.2342, 0.2417, 0.2561], ["In", "4e", 0.3674, 0.6139, 0.1963], ["S", "4e", 0.1397, 0.6263, 0.8017]], "relaxed_in": "r²SCAN", "starting_structure": "a calculated one from the Alexandria database"}, "ground_state": {"method": "r²SCAN", "program": "dft", "energy_above_hull_meV_per_atom": 42, "magnetic_order": "none"}, "notes_on_the_results": {"notes": ["The k-mesh may be coarse for the vibrations. It wasn't refined further, since a small error in their forces would change the static permittivity by under 4%.", "The least direct gap is only 1.23 eV in r²SCAN, whose gaps are usually too narrow, so the electronic permittivity and the figures that grow with it may be too large. In our tests r²SCAN's ε∞ was 7% above measurement in GaAs, but 29% in Cu₂O, whose band edge has d states.", "Of the 6.15 that the ions add to the mean permittivity, 1.03 comes from the vibration at 172 cm⁻¹ (kinetic energy 73% In, 16% Au and 11% S), 0.97 from that at 272 cm⁻¹ (89% S) and 0.65 from that at 219 cm⁻¹ (84% S and 12% In). The lowest vibration that adds 0.1 or more is at 51 cm⁻¹ (96% Au), and adds 0.56. The polar vibrations' mean frequency, weighted by what each adds and taken over inverse squares, is 112 cm⁻¹.", "The lowest optical vibration's kinetic energy is 67% Au and 26% In, and the highest one's 95% S.", "The structure's symmetry forbids piezoelectricity."]}, "run_times": {"this_property": ["r²SCAN DFPT Γ-point phonons, permittivity and Born charges with their ground state (12 atoms, 90 k-points, 7×7×7 k-mesh for the density and further k-points of its own for the field's response): 2.1 min on 16 vCPUs (AMD EPYC)."]}}